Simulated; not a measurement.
{"step": "CH3NCH2* → CH3NCH* + H*", "face": "CsCl-type RuSi(110)", "about": "Part of a network of reactions for the thermal atomic layer deposition of RuSi on itself. The slab was cut from the crystal at rev-vdW-DF2's lattice (a = 2.931 Å), and is 6.3 Å thick, with its lowest 50% of atoms held and Ru and Si outermost. In rev-vdW-DF2 it had the lowest surface energy of 8 endings of 5 low-index faces that aren't polar, each in its smallest cell, at chemical potentials midway between those of the film's equilibria with its two neighbouring solids. In rev-vdW-DF2's tests of this slab with Cl, CO and an adatom, a finer k-mesh than the energies' moved an energy of adsorption by up to 0.03 eV (1.5%), a wider cell (where the site was the same) by 0.02 eV (1.1%), and more held layers by 0.04 eV (2.2%), where the percentages are of those energies' mean size. The film is taken to be this form of the crystal, though it may grow in another, or be amorphous.", "method": "Plane-wave PAW DFT in our DFT code. rev-vdW-DF2 made the structures and vibrations, from starts that learned potentials proposed, and r²SCAN+rVV10, optB88-vdW and RPBE are single points on those structures. optB88-vdW is close kin to rev-vdW-DF2, so their agreement shows little, and RPBE has no dispersion, so it binds large fragments too weakly. A star marks what is adsorbed. Each fragment is alone in its cell on a clean face, where a film that grows is crowded and rough. Energies are electronic, with no zero-point energy unless they say so. The slab is Ru32Si32, with its lowest 32 atoms held, in a cell of 0.97 nm² by 22.5 Å, with a dipole correction. Its k-mesh is 2×2 shifted for structures and 3×3 for energies, which are extrapolated from a Gaussian smearing of 0.2 eV. Each energy had a search for lower electronic states. rev-vdW-DF2's also tested for a magnet, and the other methods have spin only where it found one. Wavenumbers are with the slab held still, so by the reduced mass the stretch of a bond to one of its atoms is too low, by up to about half where that atom is much the lighter. Reactants and products are each at their lowest found, and apart, from runs that aren't among those timed here. Free molecules and solids were relaxed in rev-vdW-DF2 too, in cells and meshes of their own, and each method has one cutoff for them and the slab. Atoms count as bonded within 1.22 times the sum of their covalent radii plus 0.1 Å, and hollows of different stacking aren't told apart.", "search": "The learned potential PET-MAD began 18 scans and 40 guesses with the bonds half made, and refined the lowest, which it also tried at 24 other places. Another learned potential climbed from 32 copies of the lowest tops. DFT tried 3 of the lowest paths, and a lower one may exist. Moves between sites and conformers are taken to be faster than the step. One calculator jumped between all these structures, which is the likely cause of any warning on its trajectory's energy.", "known_errors": ["Against 15 barriers of small molecules on Ru, Rh, Ir and NiAl, derived from measurements (three are those of functionals that match molecular beams, one of them RPBE), the mean absolute error was 0.41 eV (46% of the mean size) in rev-vdW-DF2, 0.50 (55%) in r²SCAN+rVV10, 0.35 (39%) in optB88-vdW and 0.16 (18%) in RPBE. On average rev-vdW-DF2 put the 7 from the gas 0.56 eV (77%) too low, the 5 splittings on the surface 0.29 eV (31%) too low and the 3 recombinations 0.28 eV (22%) too high. In rev-vdW-DF2, 29 differences between them of over 0.2 eV (0.87 on average) were 58% off, and 86% had the right sign. So rev-vdW-DF2 missed our pass mark (0.2 eV and 25%, with differences under 50% off and 85% right in sign). RPBE met it. Trends between faces are barely tested. No measured case had a halogen, a precursor or a large ligand, or was on Mo or a silicide.", "A random 162 steps were searched again on PET-MAD alone, about three times as hard and from another seed. In rev-vdW-DF2 its top was over 0.1 eV lower (about 14% of a typical barrier) in 24, and that much higher in 11. Only 10 of the lower ones were converged saddles that lead to the products, and those were at most 0.5 eV lower.", "As a test of the program alone, VASP made r²SCAN+rVV10 single points on the same structures for 1099 steps of smaller fragments without spin. Its barriers differed from our DFT code's by a mean 0.004 eV (0.6% of their mean size), and by at most 0.03."], "outcome": "The top is a saddle that was converged on DFT's forces, with a negative curvature along its mode. DFT relaxations from its two sides gave the structures before and after it. Those could stop at 0.05 eV/Å, so either may be a shelf and no true minimum.", "top_above_the_reactants_eV": {"rev-vdW-DF2": 0.59, "r²SCAN+rVV10": 0.64, "optB88-vdW": 0.67, "RPBE": 0.51, "range": "0.16 eV, 27% of their mean size (0.08 eV without RPBE)"}, "top_above_the_free_molecule_eV": {"rev-vdW-DF2": -0.68, "r²SCAN+rVV10": -0.73, "optB88-vdW": -0.56, "RPBE": 0.27, "range": "1.00 eV, 179% of their mean size (0.17 eV without RPBE)", "signs": "differ, but only by RPBE's"}, "reaction_energy_eV": {"rev-vdW-DF2": 0.08, "r²SCAN+rVV10": 0.14, "optB88-vdW": 0.12, "RPBE": 0.0, "range": "0.14 eV, of values near zero (0.06 eV without RPBE)", "signs": "too near zero to tell"}, "rates": {"about": "By transition-state theory, at kT/h over the highest in free energy of the top and the two sides, with no tunnelling, diffusion or count of equivalent paths. Where two fragments meet, a constant is per site, and is to be multiplied by both coverages. The adsorbate's atoms vibrate harmonically on a rigid slab, with imaginary modes and those under 50 cm⁻¹ raised to that, which understates the entropy of what is loosely bound.", "°C": [200, 300, 400], "forward": {"rev-vdW-DF2_zero_point_change_to_the_top_eV": -0.15, "rev-vdW-DF2_prefactor_over_the_top_at_300_°C_per_s": "2.9e+13", "log10_rate_constant_per_s": {"rev-vdW-DF2": [8.7, 9.6, 10.2], "r²SCAN+rVV10": [8.2, 9.2, 9.9], "optB88-vdW": [7.8, 8.9, 9.6], "RPBE": [9.5, 10.3, 10.8], "range": [1.7, 1.4, 1.2], "range_without_RPBE": [0.9, 0.7, 0.6]}}, "backward": {"rev-vdW-DF2_zero_point_change_to_the_top_eV": 0.0, "rev-vdW-DF2_prefactor_over_the_top_at_300_°C_per_s": "3.0e+12", "log10_rate_constant_per_s": {"rev-vdW-DF2": [7.0, 8.0, 8.6], "r²SCAN+rVV10": [7.1, 8.1, 8.7], "optB88-vdW": [6.5, 7.6, 8.3], "RPBE": [6.9, 7.9, 8.6], "range": [0.6, 0.5, 0.4], "range_without_RPBE": [0.6, 0.5, 0.4]}}, "from_the_gas": {"about": "Of an ideal gas that is trapped at every collision, and then either leaves or takes this step, on 15 sites a nm².", "collisions_per_site_and_s_at_10_Pa": [12000.0, 11000.0, 10000.0], "log10_chance_per_collision": {"rev-vdW-DF2": [0.0, 0.0, 0.0], "r²SCAN+rVV10": [0.0, 0.0, 0.0], "optB88-vdW": [0.0, 0.0, -0.2], "RPBE": [-6.9, -6.4, -6.0], "range": [6.9, 6.4, 6.0], "range_without_RPBE": [0.0, 0.0, 0.2]}}}, "in_rev-vdW-DF2": {"apart": {"CH3NCH2*": "C to 1 Ru; N to 1 Ru and 1 Si", "CH3NCH*": "C to 1 Ru; N to 1 Ru", "H*": "H to 1 Ru"}, "along_the_path": {"before": {"eV_against_the_top_on_the_structures_mesh": -0.51, "parting_C1–H3_Å": 1.09, "bonded": "N to 1 Ru"}, "top": {"eV_against_the_top_on_the_structures_mesh": 0.0, "parting_C1–H3_Å": 1.53, "bonded": "C to 1 Ru; H to 1 Ru; N to 1 Ru"}, "after": {"eV_against_the_top_on_the_structures_mesh": -0.23, "parting_C1–H3_Å": 2.66, "bonded": "C to 1 Ru; H to 2 Ru and 1 Si; N to 1 Ru"}}, "at_the_top": {"bonds_to_the_slab_Å": {"C1–Ru(s)": [2.09], "H3–Ru(s)": [1.67], "N4–Ru(s)": [2.13]}, "own_bonds_Å": {"C1–H2": 1.1, "C1–N4": 1.3, "N4–C5": 1.46, "C5–H6": 1.1, "C5–H7": 1.1, "C5–H8": 1.1}, "bader_charge_e": -0.27, "bader_charges_e": {"C1": 0.45, "H2": 0.05, "H3": -0.05, "N4": -1.14, "C5": 0.34, "H6": 0.03, "H7": 0.03, "H8": 0.01}, "work_function_eV": {"clean": 5.14, "with_it": 4.26}, "d_band_centre_of_the_bonded_atoms_when_clean_eV": -1.33, "largest_move_of_a_slab_atom_Å": 0.24, "wavenumbers_cm-1": "653i 74 153 164 228 279 319 387 554 672 882 979 1085 1099 1231 1373 1414 1431 1495 1793 2920 2950 2991 3003", "structure_Å": "C1 0.00 0.00 1.95; H2 -0.56 -0.23 2.87; H3 0.48 -1.38 1.49; N4 0.86 0.97 1.96; C5 1.14 1.77 3.15; H6 0.80 2.80 2.99; H7 2.22 1.79 3.33; H8 0.63 1.35 4.03; Ru(s) -0.25 -0.87 0.07; Ru(s) 1.49 1.37 -0.04"}}, "notes": ["No barrier was sought between the gas and its adsorbed state."], "run_times": ["a search for a fragment's poses with the learned potential PET-MAD (72 atoms): 280 s on 16 vCPUs (AMD EPYC).", "a search for a step's saddles with the learned potential PET-MAD (72 atoms): 425 s on 16 vCPUs (AMD EPYC).", "rev-vdW-DF2 search for a saddle and its ends in our DFT code, with the learned potential PET-MAD choosing the steps (72 atoms): 516 s on 16 vCPUs (AMD EPYC).", "rev-vdW-DF2 relaxation of a slab in our DFT code (64 atoms): 22 s on 16 vCPUs (AMD EPYC).", "rev-vdW-DF2 single point on a slab in our DFT code, with a search for lower electronic states, 3 runs (64 to 72 atoms): 13 to 152 s each on 16 vCPUs (AMD EPYC).", "r²SCAN+rVV10 single point on a slab in our DFT code, with a search for lower electronic states, 2 runs (64 to 72 atoms): 57 to 97 s each on 16 vCPUs (AMD EPYC).", "optB88-vdW single point on a slab in our DFT code, with a search for lower electronic states, 2 runs (64 to 72 atoms): 25 to 28 s each on 16 vCPUs (AMD EPYC).", "RPBE single point on a slab in our DFT code, with a search for lower electronic states, 2 runs (64 to 72 atoms): 15 to 33 s each on 16 vCPUs (AMD EPYC, Intel Xeon).", "searches for saddles and their ends with a learned potential, and not DFT (72 atoms): 13 s on one shared H100.", "rev-vdW-DF2 force constants of an adsorbate by finite differences in our DFT code, 2 runs (72 atoms): 286 to 302 s each on 16 vCPUs (AMD EPYC, Intel Xeon)."]}